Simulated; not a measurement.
{"material": "amorphous SiO₂/largely crystalline HfO₂ with an oxide layer of 75% Y and 25% Li", "family": "dipole layers between amorphous silica and largely crystalline hafnia", "design": {"dopant": "Li", "codopant": "Y", "share": 75}, "added_cations_1e14_per_cm2": {"Li": 1.81, "Y": 5.44}, "method": "Learned potentials made this structure. NEP89 quenched the two films, and PET-MAD relaxed them, and then, with every mass set to 25 u, melted the middle of the stack at 5000 K, held it at 3200 K for 4.5 ps, cooled it to 1400 K in 9 ps and then to 100 K, and relaxed it. r²SCAN at 500 eV (PAW, Γ point, dipole correction) then relaxed it for up to 12 steps, towards 0.12 eV/Å. Atoms tagged 0 stayed where the potentials put them, and those tagged 2 moved as one body. The undoped stacks' and crystalline oxides' values were calculated beforehand in the DFT code, with the same PAW files. A threshold shift is the vacuum step of a blank, which is the same stack with a layer of HfO₂, less this stack's.", "check_against_measurements": "This method missed its check: for six elements, differences between mean shifts were 0.32 V off, where 0.25 was allowed and predicting no change gives 0.44. That supports a large change's direction, and not its size. The other quantities are unchecked. No measured shift was compared for Li. Measured with Y alone, in other stacks: −0.14 V for 0.1 nm of its oxide, and −0.22 V for 0.7 nm (Zheng et al., IEEE Transactions on Electron Devices, 2022).", "limits": "There is no silicon channel, gate metal or fixed charge, and the layer was put at the interface by hand. The potentials have no explicit long-range electrostatics. PET-MAD's energies favour large dipoles more than r²SCAN's do, so it probably exaggerates differences between layers. The slab's free faces can set its gap. The melt's height is fixed by an assumed volume for each oxide, which the added thickness mostly repeats.", "note": "This is one small glass. Its step scatters from glass to glass by 0.6 to 1.2 V, depending on the layer, so only the mean of many is a prediction. A state's shares are as the DFT code divides it among the atoms, and another division would give other shares.", "zero_of_the_shifts": "The blank only adds HfO₂ to HfO₂, which should shift nothing, yet its vacuum step lies 0.26 ± 0.05 V from that of the stack with no layer, for an unknown cause. So the zero of these shifts is unsure by about that much, and those from the blank were mostly more negative than the measured ones.", "threshold_shift_of_all_cells_V": {"mean": -0.529, "standard_error": 0.073, "cells": 128, "mean_from_the_stack_with_no_layer": -0.265}, "r2SCAN": {"vacuum_step_hafnia_less_silica_eV": -1.235, "slab_gap_eV": 4.123, "highest_filled_state_shares": {"Si": 0.0, "O": 0.94, "Hf": 0.04, "Y": 0.01, "Li": 0.0}, "lowest_empty_state_shares": {"Si": 0.01, "O": 0.51, "Hf": 0.43, "Y": 0.05, "Li": 0.0}, "threshold_shift_V": -0.787, "largest_force_left_eV_per_angstrom": 0.109, "dopants": {"Li": {"effective_coordination_number": 2.93, "oxygen_bond_angstrom": 1.87, "share_of_its_oxygens_on_Si": 1.0, "share_of_its_oxygens_on_Hf": 0.0}, "Y": {"effective_coordination_number": 5.38, "oxygen_bond_angstrom": 2.276, "share_of_its_oxygens_on_Si": 0.44, "share_of_its_oxygens_on_Hf": 0.56}}, "Si_O_Si_bridges": 44, "oxygens_on_one_Si": 9, "O_O_bonds": 0}, "structure_from_the_learned_potentials": {"cell_angstrom": [10.5, 10.5, 29.0], "elements": "Si O Si O Si O Si Si O O O Si O Si O O O Si O O O O Si O Si O O O O Si O O O O O O Si Si Si Si Si O O O O O Si O O O O O O O O O Si O O O Si Si O O O Si O Si O O Si Si O O Hf Hf O O Hf O Hf O O O O Hf Hf O Hf O Hf O O Hf O O O O O Hf O Hf O O O O Hf O O O O Hf O O Hf O O Hf Hf O O Hf O Hf Hf O Hf O O O Hf O O O Hf O O O O O O Hf Hf O O O Y Y O O O Y O O Y Y O Y Li O O Li", "tags": "010100001111110111111101100110010010111010000111100000100001010011010010121221122121122112221112211121211111221211112211122212121221221222121222111111111111111111", "positions_angstrom": [[3.743, 9.258, 7.382], [4.971, 3.699, 11.164], [0.996, 9.025, 6.54], [1.02, 3.016, 11.737], [5.669, 6.847, 7.548], [3.729, 0.395, 7.595], [1.188, 6.043, 6.221], [9.689, 3.949, 5.99], [7.274, 0.805, 12.653], [3.958, 9.771, 12.059], [7.777, 5.219, 15.279], [8.718, 1.453, 9.44], [1.463, 7.673, 10.463], [1.539, 4.32, 10.918], [6.398, 7.084, 8.973], [2.314, 7.817, 13.154], [5.406, 2.425, 13.422], [8.929, 7.888, 12.257], [1.891, 5.548, 11.875], [9.016, 9.392, 12.846], [6.142, 4.98, 13.073], [10.345, 7.151, 12.351], [3.985, 4.706, 6.342], [8.754, 4.222, 12.955], [6.353, 1.222, 13.965], [5.349, 4.508, 5.417], [6.988, 3.467, 7.25], [8.587, 2.87, 10.119], [3.788, 4.443, 13.747], [10.188, 5.199, 8.655], [9.614, 4.097, 7.617], [1.988, 0.791, 12.804], [8.946, 6.193, 8.94], [3.477, 3.138, 6.581], [0.207, 4.68, 10.074], [4.702, 2.614, 8.662], [4.954, 3.841, 12.832], [8.758, 0.386, 12.213], [3.989, 2.912, 10.103], [4.295, 1.884, 7.278], [7.685, 5.337, 12.613], [2.595, 9.152, 6.233], [4.532, 5.652, 7.593], [8.241, 4.316, 5.284], [0.747, 9.041, 8.151], [2.712, 3.89, 9.897], [1.451, 7.13, 12.02], [8.954, 0.327, 10.611], [1.021, 2.827, 14.346], [8.18, 1.117, 6.246], [0.695, 7.567, 5.874], [9.844, 1.242, 8.255], [0.072, 10.287, 6.052], [0.232, 5.026, 5.403], [1.818, 10.225, 10.359], [2.716, 5.594, 5.817], [6.854, 4.629, 6.099], [5.634, 1.477, 6.466], [7.288, 1.22, 8.657], [3.558, 1.561, 10.807], [9.772, 1.103, 6.604], [0.892, 1.98, 12.998], [5.046, 8.304, 7.045], [3.22, 8.6, 8.775], [7.444, 5.488, 10.941], [7.731, 6.711, 9.863], [6.85, 6.189, 6.609], [1.76, 8.883, 9.447], [0.929, 5.877, 7.832], [10.278, 2.436, 5.806], [2.878, 0.261, 11.484], [7.044, 1.832, 7.161], [6.849, 8.261, 19.22], [2.986, 3.048, 21.703], [5.26, 1.24, 18.296], [1.738, 6.54, 23.289], [5.841, 4.794, 23.713], [4.317, 4.645, 16.429], [2.84, 9.918, 19.504], [0.591, 4.79, 23.716], [1.738, 3.042, 23.289], [4.352, 9.912, 17.894], [8.236, 3.041, 21.704], [9.402, 4.853, 20.049], [9.855, 1.403, 12.899], [9.649, 8.29, 22.185], [6.988, 3.042, 23.29], [4.648, 7.743, 15.609], [0.218, 4.863, 18.206], [0.593, 8.29, 23.71], [4.4, 8.294, 22.185], [5.515, 10.044, 21.9], [1.406, 6.596, 17.944], [5.265, 4.669, 18.289], [9.331, 3.301, 17.989], [0.593, 1.292, 23.712], [8.235, 6.545, 21.703], [9.047, 1.342, 19.971], [0.166, 4.861, 16.102], [5.439, 8.112, 17.528], [3.034, 4.796, 23.662], [7.931, 6.584, 19.637], [0.264, 6.538, 21.9], [9.859, 1.347, 16.084], [1.58, 8.319, 19.805], [9.881, 8.223, 16.184], [8.126, 9.914, 19.58], [9.361, 8.258, 20.019], [0.266, 3.042, 21.899], [2.984, 10.041, 21.702], [6.554, 6.169, 17.388], [9.65, 4.79, 22.186], [1.602, 4.821, 19.769], [1.818, 1.284, 19.684], [2.676, 3.1, 19.554], [7.012, 0.246, 18.08], [8.285, 1.296, 23.661], [1.736, 10.04, 23.287], [0.299, 8.35, 18.092], [4.129, 4.708, 19.999], [4.448, 1.093, 20.054], [9.65, 1.293, 22.186], [5.842, 1.292, 23.715], [6.986, 6.543, 23.288], [8.129, 3.241, 19.563], [3.035, 8.292, 23.66], [2.761, 6.639, 19.594], [3.034, 1.294, 23.655], [6.832, 4.941, 19.745], [8.282, 4.793, 23.658], [4.4, 4.794, 22.186], [9.219, 6.459, 18.066], [8.285, 8.293, 23.662], [8.234, 10.044, 21.704], [8.427, 6.82, 16.26], [5.514, 3.043, 21.901], [2.985, 6.543, 21.703], [5.843, 8.295, 23.712], [7.408, 1.716, 15.103], [0.262, 10.041, 21.9], [4.078, 8.33, 20.113], [4.402, 1.292, 22.184], [6.988, 10.043, 23.29], [5.514, 6.544, 21.898], [4.246, 6.617, 18.233], [7.929, 6.901, 13.119], [3.79, 9.161, 14.104], [5.517, 5.769, 15.169], [4.04, 2.83, 18.092], [1.554, 9.888, 17.819], [5.455, 0.036, 14.561], [0.218, 1.343, 18.043], [9.438, 9.956, 18.107], [7.158, 8.37, 16.302], [2.248, 4.146, 15.624], [8.349, 10.334, 16.15], [8.268, 7.951, 10.76], [9.199, 3.318, 15.179], [6.981, 3.716, 10.055], [6.522, 2.889, 18.384], [1.53, 3.275, 17.73], [9.548, 3.544, 11.432]]}, "structure_after_r2SCAN": {"cell_angstrom": [10.5, 10.5, 29.0], "elements": "Si O Si O Si O Si Si O O O Si O Si O O O Si O O O O Si O Si O O O O Si O O O O O O Si Si Si Si Si O O O O O Si O O O O O O O O O Si O O O Si Si O O O Si O Si O O Si Si O O Hf Hf O O Hf O Hf O O O O Hf Hf O Hf O Hf O O Hf O O O O O Hf O Hf O O O O Hf O O O O Hf O O Hf O O Hf Hf O O Hf O Hf Hf O Hf O O O Hf O O O Hf O O O O O O Hf Hf O O O Y Y O O O Y O O Y Y O Y Li O O Li", "tags": "010100001111110111111101100110010010111010000111100000100001010011010010121221122121122112221112211121211111221211112211122212121221221222121222111111111111111111", "positions_angstrom": [[3.743, 9.258, 7.382], [5.09, 3.545, 11.06], [0.996, 9.025, 6.54], [1.039, 2.952, 11.63], [5.669, 6.847, 7.548], [3.729, 0.395, 7.595], [1.188, 6.043, 6.221], [9.689, 3.949, 5.99], [7.135, 1.017, 12.428], [3.95, 9.853, 11.997], [7.568, 5.134, 14.648], [8.711, 1.436, 9.417], [1.5, 7.557, 10.394], [1.525, 4.34, 10.952], [6.398, 7.084, 8.973], [2.329, 7.83, 13.08], [5.217, 2.485, 13.434], [8.828, 8.01, 12.242], [1.573, 5.546, 12.007], [8.688, 9.51, 12.895], [6.016, 5.021, 12.852], [10.332, 7.51, 12.313], [3.985, 4.706, 6.342], [8.785, 4.121, 12.808], [6.243, 1.293, 13.8], [5.349, 4.508, 5.417], [6.988, 3.467, 7.25], [8.595, 2.833, 10.118], [3.589, 4.491, 13.338], [10.188, 5.199, 8.655], [9.614, 4.097, 7.617], [1.926, 0.742, 12.764], [8.946, 6.193, 8.94], [3.477, 3.138, 6.581], [0.231, 4.641, 10.036], [4.702, 2.614, 8.662], [4.882, 3.856, 12.67], [8.616, 0.47, 12.11], [3.97, 2.922, 10.064], [4.295, 1.884, 7.278], [7.688, 5.284, 12.854], [2.595, 9.152, 6.233], [4.532, 5.652, 7.593], [8.241, 4.316, 5.284], [0.747, 9.041, 8.151], [2.804, 4.059, 10.007], [1.386, 7.181, 11.989], [8.91, 0.263, 10.548], [0.958, 2.825, 14.209], [8.18, 1.117, 6.246], [0.695, 7.567, 5.874], [9.844, 1.242, 8.255], [0.072, 10.287, 6.052], [0.232, 5.026, 5.403], [1.737, 10.14, 10.372], [2.716, 5.594, 5.817], [6.854, 4.629, 6.099], [5.634, 1.477, 6.466], [7.288, 1.22, 8.657], [3.37, 1.597, 10.691], [9.772, 1.103, 6.604], [0.832, 1.942, 12.892], [5.046, 8.304, 7.045], [3.22, 8.6, 8.775], [7.528, 5.528, 11.033], [7.722, 6.686, 9.9], [6.85, 6.189, 6.609], [1.751, 8.823, 9.43], [0.929, 5.877, 7.832], [10.278, 2.436, 5.806], [2.814, 0.269, 11.414], [7.044, 1.832, 7.161], [6.723, 8.145, 18.791], [2.846, 2.978, 21.1], [5.105, 1.156, 17.657], [1.597, 6.47, 22.686], [5.7, 4.724, 23.11], [4.136, 4.703, 15.963], [2.694, 9.879, 18.914], [0.451, 4.721, 23.112], [1.598, 2.972, 22.686], [4.117, 9.877, 17.269], [8.095, 2.971, 21.1], [9.267, 4.765, 19.436], [9.784, 1.415, 12.761], [9.509, 8.22, 21.582], [6.847, 2.972, 22.687], [4.521, 7.841, 15.298], [0.06, 4.84, 17.694], [0.453, 8.221, 23.106], [4.26, 8.224, 21.582], [5.374, 9.974, 21.296], [1.365, 6.497, 17.311], [5.175, 4.569, 17.761], [9.181, 3.242, 17.351], [0.452, 1.222, 23.109], [8.094, 6.475, 21.1], [8.915, 1.258, 19.354], [-0.177, 5.031, 15.596], [5.36, 8.17, 17.174], [2.894, 4.726, 23.058], [7.784, 6.457, 19.03], [0.123, 6.469, 21.296], [9.801, 1.118, 15.549], [1.468, 8.233, 19.199], [9.83, 8.161, 15.585], [7.999, 9.808, 19.008], [9.243, 8.182, 19.446], [0.125, 2.972, 21.296], [2.844, 9.972, 21.098], [6.554, 5.987, 16.917], [9.51, 4.72, 21.583], [1.457, 4.796, 19.232], [1.691, 1.246, 19.091], [2.528, 3.07, 18.95], [6.77, -0.009, 17.535], [8.144, 1.226, 23.058], [1.596, 9.971, 22.683], [0.174, 8.264, 17.529], [3.98, 4.632, 19.415], [4.329, 1.004, 19.433], [9.51, 1.223, 21.582], [5.702, 1.222, 23.112], [6.846, 6.473, 22.685], [8.0, 3.137, 18.97], [2.894, 8.222, 23.057], [2.668, 6.57, 18.991], [2.894, 1.224, 23.051], [6.706, 4.798, 19.25], [8.141, 4.724, 23.055], [4.26, 4.724, 21.583], [9.167, 6.494, 17.536], [8.145, 8.223, 23.058], [8.094, 9.974, 21.101], [8.47, 6.699, 15.646], [5.374, 2.973, 21.298], [2.845, 6.473, 21.1], [5.703, 8.225, 23.109], [7.327, 1.739, 14.906], [0.121, 9.971, 21.296], [3.979, 8.32, 19.475], [4.262, 1.222, 21.58], [6.848, 9.973, 22.687], [5.373, 6.474, 21.295], [4.263, 6.566, 17.762], [8.013, 6.944, 13.195], [3.593, 9.342, 14.048], [5.362, 5.928, 14.835], [3.908, 2.772, 17.504], [1.404, 9.83, 17.242], [5.457, 0.044, 14.424], [0.09, 1.237, 17.482], [9.293, 9.842, 17.527], [7.116, 8.177, 15.874], [2.068, 4.435, 15.147], [8.246, 10.132, 15.554], [8.183, 7.999, 10.756], [9.136, 3.147, 14.898], [7.031, 3.733, 10.336], [6.405, 2.752, 17.826], [1.361, 3.3, 17.157], [9.585, 3.621, 11.294]]}, "run_times": ["melt and quench of 2 cells with the learned potential PET-MAD, 64 runs (162 atoms): 1,920 to 5,790 s each on 4 vCPUs (AMD EPYC, Intel Xeon).", "r²SCAN relaxation, 128 runs (162 atoms): 92 to 1,271 s each on 16 vCPUs (AMD EPYC, Intel Xeon).", "HSE06 single point, 4 runs (162 atoms): 438 to 804 s each on 16 vCPUs (AMD EPYC, Intel Xeon)."]}